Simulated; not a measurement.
{"material": "amorphous Si₀.₈La₀.₂O₁.₁₆N₀.₅ on Si", "family": "amorphous insulators on silicon, germanium and other cubic channels", "design": {"channel": "Si", "host": "Si", "guest": "La", "share": 0.2, "nitrogen": 0.3}, "what": "one periodic stack of amorphous Si₀.₈La₀.₂O₁.₁₆N₀.₅ and Si(001), with two interfaces", "formula": "La10N28O67Si127", "method": "A stack is periodic, with two abrupt interfaces on Si(001), and has no native oxide, interlayer, hydrogen or fixed charge. The insulator has just enough extra anions to take the electrons of the faces' cut bonds. The insulator was melted and quenched between the faces by the learned potential PET-MAD, with every mass set to 25 u, under restraints that keep the channel whole, its back bonds free of anions, the anions apart and the film unpolarised. Then r²SCAN relaxed it for up to about eight steps at one k-point, with the channel's inner planes held, and lined up the two sides by the potentials at their atoms. The insulator's edges are medians over 6 cells of the glass alone, which PET-MAD quenched and r²SCAN relaxed. They are from PBE0 with 1/ε∞ of exact exchange, in one snapshot of PET-MAD's zero-point and 300 K vibrations. The channel's edges are HSE06's at r²SCAN's lattice, with the valence edge raised as spin–orbit coupling raises r²SCAN's. The code is our DFT code, but for the channel's lattice and spin–orbit shift and the glass's ε∞, which are VASP's.", "check_against_measurements": {"summary": "This method failed its check, against internal photoemission from one group on 12 channels and photoemission from seven groups on silicon. Between channels, a change in the insulator's conduction edge over the channel's valence edge was 0.68 eV off (root mean square), where 0.5 was allowed and predicting no change gives 0.70. A change of insulator was 0.69 eV off for electrons, against 0.64, and 0.87 for holes, against 0.92. Without silica, both were about twice as far off as predicting no change. Against internal photoemission, the conduction edges of insulators other than silica lay 0.5 eV too low on silicon, on average, and 0.5 eV too high on germanium. Barriers for holes were 0.7 eV too high on average, and Al₂O₃'s and HfO₂'s on silicon 0.9 to 2.3 eV too high. Nine of the alloy channels weren't compared, SiGe among them. The channel's gap, which the barrier for electrons subtracts, is unchecked, as are the density, the permittivity and the bonds.", "properties": {}}, "caveats": ["The potential feels no long-range field, and it sets where the ions near the interface end up, and so the interface's dipole. Melting eight pairs again in r²SCAN moved their mean barriers by up to 0.7 eV, and the standard errors leave that out.", "A stack has a gap if r²SCAN gives it over 0.3 eV at its one k-point. The others are averaged in, and the mean is unsound if they are the majority.", "By our own rule, a cell is partly crystallised if its cations' strongest Bragg peak is over half a perfect crystal's. Glassy ones have 0.15 to 0.4 of it, and some lie between.", "The hybrid's gaps of these glasses can miss those of real films by about 2 eV either way. Silica's is 9.9 eV against a measured 8.9 (Afanas'ev and Stesmans, 2000)."], "against_photoemission": "This very pair wasn't compared. In the check's Si₀.₅₇Hf₀.₄₃O₁.₂₆N₀.₄₉ on Si, the insulator's conduction edge over the channel's valence edge is 0.38 eV above one group's measured value, and the barrier for holes is 0.60 eV above one group's measured value. Nitrogen moves the valence edge, and this design may miss by another amount.", "this_stack": {"electron_barrier_ev": 1.395, "hole_barrier_ev": 3.568, "r2scan_gap_at_one_k_point_ev": 1.179}, "mean_of_all_stacks": {"electron_barrier_ev": 1.963, "hole_barrier_ev": 2.996, "percent_with_a_gap": 70.0}, "partly_crystallised": false, "strongest_bragg_peak_of_the_cations": 0.18, "mean_atom_of_the_channel_faces": {"bonds_to_insulator_anions": 2.0, "bonds_to_insulator_cations": 0.0, "bonds_along_the_face": 0.0, "share_with_under_four_bonds": 0.0}, "largest_force_left_ev_angstrom": 0.131, "quench_ps": 14.1, "structure_from_learned_potential": {"lattice_angstrom": [[10.88, 0.0, 0.0], [0.0, 10.88, 0.0], [0.0, 0.0, 31.193]], "sites_fractional": [["Si", 0.9876, 0.9504, 0.4426], ["Si", 0.2863, 0.2618, 0.4416], ["Si", 0.9868, 0.4686, 0.4402], ["Si", 0.2751, 0.7684, 0.4346], ["Si", 0.4745, 0.9775, 0.4263], ["Si", 0.7743, 0.2662, 0.4323], ["Si", 0.5006, 0.4581, 0.4394], ["Si", 0.7736, 0.7723, 0.4308], ["Si", 0.1384, 0.3725, 0.3974], ["Si", 0.361, 0.1207, 0.389], ["Si", 0.1241, 0.8641, 0.3913], ["Si", 0.3807, 0.6091, 0.3981], ["Si", 0.6351, 0.3735, 0.3891], ["Si", 0.8909, 0.1136, 0.3981], ["Si", 0.6286, 0.8735, 0.3883], ["Si", 0.8829, 0.6171, 0.3943], ["Si", 0.0074, 0.2472, 0.3524], ["Si", 0.2401, 0.995, 0.3471], ["Si", 0.9988, 0.7431, 0.3483], ["Si", 0.2507, 0.4998, 0.3506], ["Si", 0.4981, 0.2476, 0.3488], ["Si", 0.7563, 0.0053, 0.3494], ["Si", 0.4984, 0.7416, 0.35], ["Si", 0.7543, 0.5047, 0.3479], ["Si", 0.125, 0.125, 0.3052], ["Si", 0.375, 0.375, 0.3052], ["Si", 0.125, 0.625, 0.3052], ["Si", 0.375, 0.875, 0.3052], ["Si", 0.625, 0.125, 0.3052], ["Si", 0.875, 0.375, 0.3052], ["Si", 0.625, 0.625, 0.3052], ["Si", 0.875, 0.875, 0.3052], ["Si", 0.0, 0.0, 0.2616], ["Si", 0.25, 0.25, 0.2616], ["Si", 0.0, 0.5, 0.2616], ["Si", 0.25, 0.75, 0.2616], ["Si", 0.5, 0.0, 0.2616], ["Si", 0.75, 0.25, 0.2616], ["Si", 0.5, 0.5, 0.2616], ["Si", 0.75, 0.75, 0.2616], ["Si", 0.125, 0.375, 0.218], ["Si", 0.375, 0.125, 0.218], ["Si", 0.125, 0.875, 0.218], ["Si", 0.375, 0.625, 0.218], ["Si", 0.625, 0.375, 0.218], ["Si", 0.875, 0.125, 0.218], ["Si", 0.625, 0.875, 0.218], ["Si", 0.875, 0.625, 0.218], ["Si", 0.0, 0.25, 0.1744], ["Si", 0.25, 0.0, 0.1744], ["Si", 0.0, 0.75, 0.1744], ["Si", 0.25, 0.5, 0.1744], ["Si", 0.5, 0.25, 0.1744], ["Si", 0.75, 0.0, 0.1744], ["Si", 0.5, 0.75, 0.1744], ["Si", 0.75, 0.5, 0.1744], ["Si", 0.125, 0.125, 0.1308], ["Si", 0.375, 0.375, 0.1308], ["Si", 0.125, 0.625, 0.1308], ["Si", 0.375, 0.875, 0.1308], ["Si", 0.625, 0.125, 0.1308], ["Si", 0.875, 0.375, 0.1308], ["Si", 0.625, 0.625, 0.1308], ["Si", 0.875, 0.875, 0.1308], ["Si", 0.9979, 0.0065, 0.0886], ["Si", 0.2603, 0.2389, 0.0876], ["Si", 0.9975, 0.5008, 0.0855], ["Si", 0.2507, 0.7509, 0.0866], ["Si", 0.4981, 0.0051, 0.0857], ["Si", 0.7475, 0.2574, 0.0856], ["Si", 0.506, 0.5017, 0.0836], ["Si", 0.754, 0.7458, 0.0882], ["Si", 0.1366, 0.3708, 0.0492], ["Si", 0.3824, 0.1248, 0.0349], ["Si", 0.1264, 0.8846, 0.0464], ["Si", 0.3809, 0.6391, 0.0404], ["Si", 0.6445, 0.3743, 0.0295], ["Si", 0.8811, 0.1362, 0.0435], ["Si", 0.6351, 0.8814, 0.0484], ["Si", 0.8712, 0.6276, 0.0391], ["Si", 0.0399, 0.2307, 0.0035], ["Si", 0.2326, 0.0065, 0.9942], ["Si", 0.9763, 0.7894, 0.0052], ["Si", 0.2663, 0.4837, 0.0053], ["Si", 0.476, 0.2898, 0.9925], ["Si", 0.7693, 0.992, 0.0048], ["Si", 0.519, 0.7736, 0.9993], ["Si", 0.7108, 0.5553, 0.9908], ["O", 0.3415, 0.0797, 0.6947], ["Si", 0.6184, 0.3375, 0.6045], ["Si", 0.2364, 0.4607, 0.8339], ["Si", 0.6651, 0.6055, 0.505], ["O", 0.3479, 0.2074, 0.9157], ["O", 0.1861, 0.7724, 0.7732], ["O", 0.8979, 0.5108, 0.8451], ["Si", 0.2351, 0.4056, 0.6117], ["Si", 0.7632, 0.5059, 0.6545], ["O", 0.4679, 0.5615, 0.8821], ["O", 0.2224, 0.007, 0.7756], ["O", 0.91, 0.1526, 0.6155], ["O", 0.7878, 0.5347, 0.5163], ["O", 0.2728, 0.5478, 0.6201], ["Si", 0.4273, 0.1526, 0.8774], ["Si", 0.1347, 0.9056, 0.7546], ["La", 0.7558, 0.8756, 0.5309], ["O", 0.8234, 0.7985, 0.8343], ["N", 0.6843, 0.0562, 0.9635], ["La", 0.4201, 0.5898, 0.5614], ["Si", 0.0269, 0.3291, 0.8059], ["O", 0.5219, 0.0657, 0.4656], ["Si", 0.814, 0.2113, 0.8579], ["N", 0.0603, 0.9862, 0.5824], ["O", 0.4321, 0.7439, 0.7783], ["O", 0.9645, 0.27, 0.851], ["N", 0.8597, 0.8744, 0.4585], ["O", 0.1714, 0.9091, 0.7026], ["Si", 0.9404, 0.1222, 0.6654], ["Si", 0.256, 0.1366, 0.7969], ["N", 0.9849, 0.923, 0.8883], ["Si", 0.1473, 0.6456, 0.9377], ["O", 0.6463, 0.5974, 0.6689], ["Si", 0.2171, 0.9885, 0.5793], ["N", 0.8109, 0.0635, 0.8375], ["Si", 0.5689, 0.1465, 0.571], ["Si", 0.3618, 0.843, 0.9202], ["N", 0.6995, 0.578, 0.8074], ["N", 0.2901, 0.5625, 0.7384], ["O", 0.3825, 0.8708, 0.4457], ["N", 0.4892, 0.8708, 0.9545], ["O", 0.5598, 0.1725, 0.7112], ["O", 0.4859, 0.1994, 0.5313], ["O", 0.8792, 0.9802, 0.6753], ["Si", 0.4622, 0.3011, 0.8004], ["N", 0.6798, 0.8215, 0.7633], ["O", 0.0257, 0.295, 0.9569], ["Si", 0.1487, 0.4942, 0.7417], ["O", 0.0917, 0.3716, 0.6275], ["O", 0.0639, 0.2247, 0.5518], ["O", 0.6871, 0.3724, 0.65], ["Si", 0.1407, 0.2942, 0.6706], ["Si", 0.828, 0.8492, 0.655], ["Si", 0.0178, 0.8322, 0.5894], ["La", 0.0289, 0.6813, 0.8312], ["N", 0.8679, 0.0922, 0.5302], ["N", 0.2307, 0.9469, 0.9366], ["Si", 0.6015, 0.967, 0.9282], ["O", 0.3651, 0.3891, 0.9828], ["O", 0.7536, 0.2949, 0.9922], ["La", 0.2625, 0.7132, 0.6658], ["N", 0.1163, 0.462, 0.7963], ["Si", 0.5307, 0.8237, 0.7503], ["N", 0.0882, 0.3665, 0.7154], ["La", 0.1505, 0.1915, 0.9037], ["N", 0.7923, 0.2358, 0.9095], ["O", 0.5502, 0.5207, 0.4857], ["O", 0.2254, 0.2243, 0.4879], ["O", 0.0393, 0.5126, 0.4852], ["O", 0.8871, 0.6756, 0.7649], ["O", 0.8824, 0.738, 0.6837], ["Si", 0.2119, 0.2415, 0.5401], ["O", 0.8816, 0.3609, 0.449], ["O", 0.1325, 0.1183, 0.9843], ["N", 0.8808, 0.2098, 0.7042], ["O", 0.0867, 0.9483, 0.484], ["O", 0.3041, 0.1091, 0.846], ["O", 0.8322, 0.5417, 0.6119], ["Si", 0.5752, 0.7281, 0.6591], ["O", 0.1281, 0.2164, 0.7979], ["N", 0.8542, 0.4889, 0.6997], ["O", 0.7382, 0.3243, 0.8328], ["O", 0.2868, 0.3268, 0.6573], ["La", 0.4984, 0.3694, 0.701], ["O", 0.2713, 0.1174, 0.5632], ["O", 0.1621, 0.5313, 0.97], ["O", 0.4972, 0.7698, 0.7017], ["Si", 0.219, 0.0279, 0.6731], ["O", 0.8727, 0.8896, 0.9873], ["O", 0.6872, 0.7152, 0.4697], ["N", 0.6978, 0.2549, 0.5679], ["Si", 0.835, 0.9308, 0.8662], ["O", 0.6108, 0.6664, 0.9787], ["Si", 0.9177, 0.6271, 0.716], ["Si", 0.3664, 0.6672, 0.874], ["La", 0.6404, 0.661, 0.8853], ["La", 0.9241, 0.4314, 0.9158], ["O", 0.5411, 0.4543, 0.5911], ["Si", 0.3044, 0.6692, 0.7788], ["Si", 0.1327, 0.8284, 0.5124], ["O", 0.6126, 0.0095, 0.564], ["O", 0.8705, 0.8421, 0.6047], ["Si", 0.7947, 0.4511, 0.8117], ["N", 0.1059, 0.1372, 0.669], ["N", 0.436, 0.3167, 0.456], ["O", 0.5562, 0.2607, 0.9487], ["O", 0.178, 0.3926, 0.8746], ["N", 0.0607, 0.7641, 0.9588], ["O", 0.2667, 0.9608, 0.6286], ["N", 0.2824, 0.7019, 0.9209], ["Si", 0.5285, 0.2082, 0.4817], ["O", 0.2455, 0.8741, 0.5465], ["O", 0.5205, 0.0471, 0.8947], ["Si", 0.0838, 0.8843, 0.9255], ["O", 0.5526, 0.3713, 0.7687], ["O", 0.5096, 0.2318, 0.8437], ["O", 0.3541, 0.3902, 0.8165], ["O", 0.7557, 0.5372, 0.9408], ["N", 0.0166, 0.7612, 0.541], ["O", 0.4655, 0.7135, 0.625], ["N", 0.8984, 0.368, 0.7752], ["O", 0.0956, 0.7615, 0.6252], ["Si", 0.4472, 0.0985, 0.7313], ["Si", 0.921, 0.3517, 0.7212], ["N", 0.3795, 0.1939, 0.7692], ["O", 0.5252, 0.2175, 0.6152], ["Si", 0.7559, 0.7134, 0.7904], ["O", 0.6802, 0.8348, 0.6522], ["O", 0.4906, 0.9679, 0.7506], ["O", 0.21, 0.7344, 0.481], ["O", 0.0608, 0.606, 0.8979], ["O", 0.0659, 0.6092, 0.719], ["Si", 0.7652, 0.2001, 0.5248], ["La", 0.9691, 0.5342, 0.5528], ["Si", 0.9751, 0.1143, 0.5695], ["N", 0.4319, 0.8089, 0.8726], ["Si", 0.7015, 0.2148, 0.9514], ["O", 0.6084, 0.689, 0.5434], ["O", 0.713, 0.8942, 0.8993], ["N", 0.2725, 0.6184, 0.8317], ["La", 0.806, 0.0306, 0.7589], ["N", 0.2647, 0.3745, 0.5607], ["N", 0.6888, 0.2343, 0.4794], ["O", 0.9926, 0.9268, 0.7634]]}, "structure_after_r2scan": {"lattice_angstrom": [[10.88, 0.0, 0.0], [0.0, 10.88, 0.0], [0.0, 0.0, 31.193]], "sites_fractional": [["Si", 0.9836, 0.9515, 0.4422], ["Si", 0.2813, 0.2602, 0.4417], ["Si", 0.9836, 0.4683, 0.44], ["Si", 0.2718, 0.7679, 0.4351], ["Si", 0.4711, 0.9755, 0.4268], ["Si", 0.7709, 0.2673, 0.4323], ["Si", 0.4944, 0.4573, 0.4393], ["Si", 0.7702, 0.7711, 0.4308], ["Si", 0.1358, 0.3722, 0.3975], ["Si", 0.3588, 0.119, 0.3894], ["Si", 0.1218, 0.8642, 0.3916], ["Si", 0.3764, 0.6083, 0.3982], ["Si", 0.6316, 0.3741, 0.3892], ["Si", 0.8877, 0.1143, 0.3986], ["Si", 0.626, 0.873, 0.3887], ["Si", 0.8804, 0.6167, 0.3948], ["Si", 0.0052, 0.2466, 0.3521], ["Si", 0.2392, 0.9936, 0.3469], ["Si", 0.9977, 0.7422, 0.3483], ["Si", 0.2487, 0.4985, 0.3503], ["Si", 0.4962, 0.2466, 0.3488], ["Si", 0.7547, 0.0041, 0.3495], ["Si", 0.4967, 0.7412, 0.35], ["Si", 0.7531, 0.5036, 0.3478], ["Si", 0.125, 0.125, 0.3052], ["Si", 0.375, 0.375, 0.3052], ["Si", 0.125, 0.625, 0.3052], ["Si", 0.375, 0.875, 0.3052], ["Si", 0.625, 0.125, 0.3052], ["Si", 0.875, 0.375, 0.3052], ["Si", 0.625, 0.625, 0.3052], ["Si", 0.875, 0.875, 0.3052], ["Si", 0.0, 0.0, 0.2616], ["Si", 0.25, 0.25, 0.2616], ["Si", 0.0, 0.5, 0.2616], ["Si", 0.25, 0.75, 0.2616], ["Si", 0.5, 0.0, 0.2616], ["Si", 0.75, 0.25, 0.2616], ["Si", 0.5, 0.5, 0.2616], ["Si", 0.75, 0.75, 0.2616], ["Si", 0.125, 0.375, 0.218], ["Si", 0.375, 0.125, 0.218], ["Si", 0.125, 0.875, 0.218], ["Si", 0.375, 0.625, 0.218], ["Si", 0.625, 0.375, 0.218], ["Si", 0.875, 0.125, 0.218], ["Si", 0.625, 0.875, 0.218], ["Si", 0.875, 0.625, 0.218], ["Si", 0.0, 0.25, 0.1744], ["Si", 0.25, 0.0, 0.1744], ["Si", 0.0, 0.75, 0.1744], ["Si", 0.25, 0.5, 0.1744], ["Si", 0.5, 0.25, 0.1744], ["Si", 0.75, 0.0, 0.1744], ["Si", 0.5, 0.75, 0.1744], ["Si", 0.75, 0.5, 0.1744], ["Si", 0.125, 0.125, 0.1308], ["Si", 0.375, 0.375, 0.1308], ["Si", 0.125, 0.625, 0.1308], ["Si", 0.375, 0.875, 0.1308], ["Si", 0.625, 0.125, 0.1308], ["Si", 0.875, 0.375, 0.1308], ["Si", 0.625, 0.625, 0.1308], ["Si", 0.875, 0.875, 0.1308], ["Si", 0.9965, 0.0076, 0.0888], ["Si", 0.2578, 0.24, 0.0876], ["Si", 0.9957, 0.5016, 0.086], ["Si", 0.2488, 0.7514, 0.087], ["Si", 0.4954, 0.0067, 0.0858], ["Si", 0.7447, 0.2592, 0.0859], ["Si", 0.5058, 0.5004, 0.0835], ["Si", 0.7515, 0.7472, 0.0886], ["Si", 0.1317, 0.3703, 0.0494], ["Si", 0.3782, 0.1255, 0.0346], ["Si", 0.1227, 0.8824, 0.0472], ["Si", 0.3754, 0.6378, 0.0408], ["Si", 0.6382, 0.3764, 0.0311], ["Si", 0.8753, 0.1356, 0.0442], ["Si", 0.6295, 0.8802, 0.0489], ["Si", 0.8671, 0.6265, 0.0396], ["Si", 0.0327, 0.23, 0.0045], ["Si", 0.2242, 0.0065, 0.9952], ["Si", 0.9701, 0.7892, 0.0068], ["Si", 0.2612, 0.4826, 0.0054], ["Si", 0.4717, 0.2916, 0.9934], ["Si", 0.7634, 0.9907, 0.0057], ["Si", 0.5136, 0.7702, 0.0003], ["Si", 0.706, 0.5522, 0.9924], ["O", 0.3285, 0.0778, 0.6957], ["Si", 0.6093, 0.339, 0.6041], ["Si", 0.2232, 0.4587, 0.8344], ["Si", 0.6561, 0.6055, 0.505], ["O", 0.3382, 0.2086, 0.9147], ["O", 0.1743, 0.7701, 0.7736], ["O", 0.8871, 0.5083, 0.8461], ["Si", 0.2263, 0.4045, 0.6125], ["Si", 0.7509, 0.5075, 0.6548], ["O", 0.4556, 0.5634, 0.8828], ["O", 0.2059, 0.0043, 0.777], ["O", 0.8999, 0.1548, 0.6158], ["O", 0.776, 0.5305, 0.5166], ["O", 0.2646, 0.5461, 0.6215], ["Si", 0.4176, 0.1491, 0.8773], ["Si", 0.1207, 0.9022, 0.7551], ["La", 0.7501, 0.8782, 0.5293], ["O", 0.8128, 0.7972, 0.8352], ["N", 0.6762, 0.0534, 0.9646], ["La", 0.4112, 0.5926, 0.5615], ["Si", 0.0145, 0.3284, 0.8066], ["O", 0.5185, 0.0628, 0.4665], ["Si", 0.8019, 0.209, 0.8583], ["N", 0.0501, 0.9867, 0.5833], ["O", 0.4208, 0.7391, 0.7796], ["O", 0.9521, 0.267, 0.8511], ["N", 0.8563, 0.8742, 0.4582], ["O", 0.158, 0.9083, 0.7033], ["Si", 0.9279, 0.1228, 0.6657], ["Si", 0.2423, 0.1333, 0.7978], ["N", 0.9759, 0.918, 0.8889], ["Si", 0.1362, 0.6447, 0.9384], ["O", 0.6344, 0.5998, 0.6688], ["Si", 0.2067, 0.9885, 0.5798], ["N", 0.7997, 0.0608, 0.8378], ["Si", 0.5622, 0.1471, 0.5708], ["Si", 0.3517, 0.8434, 0.9212], ["N", 0.6892, 0.5775, 0.8094], ["N", 0.2772, 0.5607, 0.7386], ["O", 0.3797, 0.8694, 0.4471], ["N", 0.4817, 0.8662, 0.9553], ["O", 0.5491, 0.1641, 0.7136], ["O", 0.4795, 0.1984, 0.5309], ["O", 0.8676, 0.9806, 0.6753], ["Si", 0.4481, 0.2981, 0.8008], ["N", 0.6663, 0.8213, 0.765], ["O", 0.0197, 0.2934, 0.9575], ["Si", 0.1358, 0.4937, 0.7418], ["O", 0.0827, 0.3711, 0.6282], ["O", 0.0559, 0.2254, 0.5525], ["O", 0.6755, 0.3733, 0.6503], ["Si", 0.1291, 0.2935, 0.6714], ["Si", 0.8165, 0.8496, 0.6552], ["Si", 0.0073, 0.8325, 0.5897], ["La", 0.0173, 0.6798, 0.8325], ["N", 0.8596, 0.0934, 0.5308], ["N", 0.2236, 0.9462, 0.9387], ["Si", 0.592, 0.9652, 0.9294], ["O", 0.3607, 0.3899, 0.9825], ["O", 0.7489, 0.2928, 0.9923], ["La", 0.2508, 0.714, 0.666], ["N", 0.1051, 0.4598, 0.7964], ["Si", 0.5173, 0.8212, 0.7518], ["N", 0.0751, 0.3661, 0.7157], ["La", 0.1414, 0.1892, 0.9041], ["N", 0.7833, 0.2321, 0.91], ["O", 0.54, 0.5229, 0.4857], ["O", 0.2187, 0.2261, 0.4884], ["O", 0.0344, 0.5112, 0.4857], ["O", 0.8737, 0.6749, 0.7654], ["O", 0.8696, 0.7388, 0.6843], ["Si", 0.204, 0.2416, 0.5404], ["O", 0.8772, 0.3622, 0.4496], ["O", 0.1201, 0.1141, 0.9849], ["N", 0.8682, 0.2107, 0.7044], ["O", 0.0801, 0.9491, 0.4845], ["O", 0.2936, 0.104, 0.8465], ["O", 0.821, 0.5416, 0.6123], ["Si", 0.5632, 0.7305, 0.6597], ["O", 0.1163, 0.2148, 0.7994], ["N", 0.8406, 0.4898, 0.7003], ["O", 0.7265, 0.322, 0.8332], ["O", 0.2765, 0.3253, 0.6586], ["La", 0.4887, 0.3609, 0.7006], ["O", 0.262, 0.117, 0.5639], ["O", 0.1565, 0.5297, 0.9702], ["O", 0.4854, 0.7692, 0.7029], ["Si", 0.2058, 0.027, 0.6737], ["O", 0.8684, 0.8904, 0.9884], ["O", 0.6842, 0.716, 0.4706], ["N", 0.6893, 0.2577, 0.5677], ["Si", 0.8249, 0.9288, 0.8669], ["O", 0.6067, 0.6645, 0.9796], ["Si", 0.9045, 0.6274, 0.7165], ["Si", 0.3543, 0.6688, 0.8738], ["La", 0.6293, 0.6584, 0.8883], ["La", 0.9141, 0.4272, 0.9167], ["O", 0.53, 0.4556, 0.5918], ["Si", 0.2922, 0.6659, 0.779], ["Si", 0.1244, 0.8285, 0.5125], ["O", 0.6079, 0.0105, 0.5645], ["O", 0.8595, 0.8417, 0.605], ["Si", 0.783, 0.4502, 0.8127], ["N", 0.0935, 0.1367, 0.67], ["N", 0.4311, 0.3151, 0.4557], ["O", 0.5487, 0.2581, 0.9494], ["O", 0.1612, 0.3908, 0.8745], ["N", 0.0523, 0.7626, 0.9602], ["O", 0.255, 0.9606, 0.6294], ["N", 0.2676, 0.7047, 0.9198], ["Si", 0.5242, 0.2067, 0.4814], ["O", 0.2354, 0.8735, 0.5475], ["O", 0.5101, 0.0451, 0.896], ["Si", 0.0756, 0.8821, 0.9266], ["O", 0.5378, 0.3681, 0.7686], ["O", 0.4995, 0.226, 0.843], ["O", 0.3417, 0.386, 0.8186], ["O", 0.7484, 0.5349, 0.9417], ["N", 0.007, 0.7627, 0.5411], ["O", 0.4532, 0.7173, 0.6256], ["N", 0.8865, 0.3691, 0.7758], ["O", 0.0844, 0.7623, 0.6258], ["Si", 0.4324, 0.0939, 0.7328], ["Si", 0.908, 0.3525, 0.7217], ["N", 0.3645, 0.1916, 0.7697], ["O", 0.5171, 0.2181, 0.615], ["Si", 0.7436, 0.7128, 0.7916], ["O", 0.6681, 0.8376, 0.6534], ["O", 0.4711, 0.9632, 0.7529], ["O", 0.2046, 0.7351, 0.4817], ["O", 0.0478, 0.6045, 0.8991], ["O", 0.0523, 0.6083, 0.7196], ["Si", 0.7599, 0.2041, 0.5249], ["La", 0.9574, 0.5329, 0.5521], ["Si", 0.966, 0.1153, 0.57], ["N", 0.4213, 0.8093, 0.8735], ["Si", 0.6941, 0.2121, 0.9524], ["O", 0.5993, 0.6884, 0.5435], ["O", 0.7035, 0.8925, 0.9001], ["N", 0.2601, 0.6161, 0.8319], ["La", 0.7932, 0.0305, 0.7595], ["N", 0.2564, 0.374, 0.5617], ["N", 0.6834, 0.2348, 0.4791], ["O", 0.9785, 0.9211, 0.7643]]}, "definitions": "The barrier for holes is the channel's valence edge less the insulator's, and that for electrons is the insulator's conduction edge less the channel's. By our own rule, the glass's valence edge passes over one filled level for every 20 anions, which in oxides usually puts it 0.2 to 0.7 eV under the highest, and with nitrogen can put it further. Its conduction edge passes over up to as many empty levels that are spread over fewer than ten atoms.", "run_times": ["r²SCAN and HSE06 on the channel's crystal in our DFT code (8 atoms): 26 s on 16 vCPUs (Intel Xeon).", "melt, quench and vibrations of the glass with PET-MAD, 6 runs (114 atoms): 2,198 to 2,307 s each on 4 vCPUs (AMD EPYC).", "r²SCAN relaxation of the glass in our DFT code, 6 runs (114 atoms): 199 to 964 s each on 16 vCPUs (AMD EPYC, Intel Xeon).", "levels of the glass in our DFT code, once with HSE06 and twice with dielectric-dependent PBE0, 6 runs (114 atoms): 216 to 518 s each on 16 vCPUs (AMD EPYC, Intel Xeon).", "melt and quench of the insulator on the channel with PET-MAD, 10 runs (232 atoms): 568 to 1,410 s each on 16 vCPUs (AMD EPYC, Intel Xeon).", "r²SCAN relaxation of the stack in our DFT code, 10 runs (232 atoms): 103 to 299 s each on 16 vCPUs (AMD EPYC, Intel Xeon)."]}